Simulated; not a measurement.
{"formula": "Hf2ZrIr", "space_group": "Cmcm", "property": "relaxed structure and formation energy", "method": {"name": "r²SCAN", "program": "dft", "known_error": "On alloys and other crystals with few anions or none in our tests, it missed measured formation enthalpies by 0.05 eV per atom and volumes by 1.5% on average. Its competing phases and elements may have used any of our builds. Put on one zero, their energies agreed within 0.13 meV per atom in nine of ten, but about one magnetic run in fifty ended in another state."}, "notes": ["A learned potential took the relaxation's first steps, and DFT finished it. No distortion of lower symmetry was looked for, except any that an order of spins or orbitals brings, so the crystal may be unstable against one.", "The values with spin–orbit coupling rest on a further run, with no atom moved. All the others leave it out.", "The hull is built from a list of measured and predicted phases of these elements, in the same method. Most of those were relaxed by a learned potential and then loosely by DFT, which in a few left the potential's cell as it was.", "In our tests the cohesive energies of 22 transition metals missed by 0.4 eV per atom on average, and a compound carries its elements' errors in proportion.", "The states at the Fermi level are averaged over about 0.1 eV.", "The formation energy is relative to hcp Hf, ω-Zr (lower in r²SCAN than its usual form) and fcc Ir.", "Our list of phases has no other structure of this formula, so none was compared."], "values": {"formation_energy_eV_per_atom": -0.536, "energy_above_hull_meV_per_atom": 80, "cohesive_energy_eV_per_atom": 6.92, "band_gap_eV": 0.0, "states_at_fermi_level_per_eV_per_atom": 1.23, "unenhanced_sommerfeld_coefficient_mJ_per_K2_per_mol_of_atoms": 2.89, "density_g_per_cm3": 12.8, "volume_Å3_per_atom": 20.78, "magnetic_order": "none", "formation_energy_with_spin_orbit_eV_per_atom": -0.543, "band_gap_with_spin_orbit_eV": 0.0, "states_at_fermi_level_with_spin_orbit_per_eV_per_atom": 1.22, "dimensions_of_bonding": 3, "is_polar": false, "nearest_neighbours_Å": {"Hf–Ir": 2.65, "Zr–Ir": 2.9}, "neighbours": {"Hf": "3 Ir (2 at 2.65 and 1 at 2.98 Å, the nearest two 81° apart), 6 Hf at 3.19 to 3.45 Å and 4 Zr (2 at 3.22 and 2 at 3.27 Å)", "Zr": "3 Ir (2 at 2.90 and 1 at 3.33 Å), 8 Hf (4 at 3.22 and 4 at 3.27 Å) and 2 Zr at 3.45 Å", "Ir": "6 Hf (4 at 2.65 and 2 at 2.98 Å) and 3 Zr (2 at 2.90 and 1 at 3.33 Å)"}, "shortest_distances_of_other_pairs_Å": {"Ir–Ir": 3.45}, "lowest_mixture_of_other_formulas": [{"formula": "Hf2Ir", "space_group": "Pnma", "share_of_atoms": 0.5, "formation_energy_eV_per_atom": -0.812, "structure_is_from": "OQMD"}, {"formula": "HfZr2", "space_group": "P6/mmm", "share_of_atoms": 0.25, "formation_energy_eV_per_atom": -0.03, "structure_is_from": "OQMD"}, {"formula": "HfZrIr", "space_group": "Pnma", "share_of_atoms": 0.25, "formation_energy_eV_per_atom": -0.811, "structure_is_from": "OQMD"}], "energy_above_that_mixture_meV_per_atom": 80}, "structure": {"cell": {"a": 3.445, "b": 11.319, "c": 8.524}, "sites": [["Hf", "8f", 0, 0.1352, 0.0538], ["Zr", "4c", 0, 0.4397, 0.25], ["Ir", "4c", 0, 0.7339, 0.25]], "relaxed_in": "r²SCAN", "before_relaxation": {"source": "a calculated one from the Alexandria database", "space_group": "Cmcm", "cell": {"a": 3.449, "b": 11.387, "c": 8.482}, "sites": [["Hf", "8f", 0, 0.1351, 0.0506], ["Zr", "4c", 0, 0.4431, 0.25], ["Ir", "4c", 0, 0.7329, 0.25]]}}, "notes_on_the_results": {"notes": ["No lower state came from starting with parallel or opposed spins. The first, coarse run had moments, which died in the relaxation."]}, "run_times": {"relaxation_and_ground_state": ["The learned potential PET-MAD, first guess at the structure, which DFT may not use (8 atoms): 15 s on 4 vCPUs (Intel Xeon).", "r²SCAN single point, 15 runs (8 atoms): from 16 s (192 k-points, light settings) to 79 s (192 k-points, spin-polarised, light settings) on 4 vCPUs (Intel Xeon), summing to 12 min.", "r²SCAN single point, 4 runs (16 atoms, 96 k-points, spin-polarised, light settings): 14 to 38 s each on 16 vCPUs, summing to 1.7 min.", "r²SCAN relaxation, 2 runs (8 atoms, 288 k-points, spin-polarised): 24 s (7 steps) and 38 s (8 steps) on 16 vCPUs.", "r²SCAN single point with band energies (8 atoms, 288 k-points, bands at 238 k-points): 14 s on 16 vCPUs (Intel Xeon).", "r²SCAN single point with density of states (8 atoms, 108 k-points, 864-point k-mesh for the density of states): 35 s on 4 vCPUs (Intel Xeon).", "r²SCAN+SOC single point with density of states (8 atoms, 108 k-points, 864-point k-mesh for the density of states): 58 s on 16 vCPUs (Intel Xeon).", "Together these used 1.9 vCPU-hours."]}}